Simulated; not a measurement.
{"formula": "Ag3FeF8", "space_group": "P1", "property": "lattice thermal conductivity", "of": {"temperature_K": 300}, "method": {"name": "harmonic phonons by finite displacements in r²SCAN+U", "program": "Our DFT code for the forces and phonopy 4.13 for the interpolation, with our own scripts for the force constants and sums", "known_error": "In our tests of r²SCAN, 11 of 136 crystals with a measured structure had an imaginary mode, and in 7 crystals whose lowest mode was at 20i to 73i cm⁻¹, VASP's lay within 9 cm⁻¹ of it."}, "notes": ["Wavevectors q are in the reciprocal axes of the conventional cell.", "The remaining notes are on the crystal's structure and ground state.", "r²SCAN+U can choose the wrong magnetic order, or give one to a crystal that really has none."], "caution": "Some of these results are doubtful; see the notes after them.", "structure": {"cell": {"a": 5.53, "b": 6.031, "c": 6.608, "alpha": 88.99, "beta": 88.49, "gamma": 63.61}, "sites": [["Ag", "1a", 0, 0, 0], ["Ag", "1a", 0.003, 0.5035, 0.7451], ["Ag", "1a", 0.4952, 0.5017, 0.249], ["Fe", "1a", 0.9907, 0.0208, 0.4945], ["F", "1a", 0.1893, 0.6534, 0.4885], ["F", "1a", 0.2036, 0.6107, 0.0086], ["F", "1a", 0.2179, 0.0035, 0.2579], ["F", "1a", 0.2178, 0.0691, 0.6812], ["F", "1a", 0.7247, 0.0382, 0.3136], ["F", "1a", 0.7915, 0.3921, 0.0033], ["F", "1a", 0.7941, 0.3898, 0.4868], ["F", "1a", 0.8051, 0.9677, 0.7354]], "relaxed_in": "r²SCAN+U (U = 2.5 eV on Fe)", "starting_structure": "a calculated one from the Alexandria database"}, "values": {"conductivity_W_per_m_K": null}, "ground_state": {"method": "r²SCAN+U", "program": "our DFT code", "energy_above_hull_meV_per_atom": 71, "magnetic_order": "antiferromagnetic", "kind_of_order_is_decided_in_this_method": false}, "notes_on_the_results": {"notes": ["No conductivity was calculated, since the Boltzmann equation needs every phonon to be real.", "With so small a gap the electrons are smeared by 0.15 eV, as a metal's are, which can put some of them across it.", "There are imaginary modes at 1 of the 8 wavevectors that were calculated. The lowest calculated mode is 16i cm⁻¹ at q = (0, 1/2, 0). It has 78% of its kinetic energy on Ag and 22% on F, and moves the atoms mostly along a. Ag moves furthest. So the crystal would probably distort at 0 K, unless zero-point motion prevents it. Heat can make such a structure stable, which harmonic phonons can't show.", "The remaining notes are on the crystal's structure and ground state.", "The crystal's relaxation began in space group C222 with 12 atoms in the primitive cell, and didn't keep that symmetry.", "The magnetic order is undecided, since the lowest states are too close to rank with confidence.", "The crystal has moments on Ag, which has no U, and in our tests on such compounds so narrow a gap in r²SCAN+U was typically a seventh of HSE06's."]}, "run_times": {"this_property": ["Our DFT code, r²SCAN+U single point, 430 runs (spin-polarised): from 50 s (24 atoms, 192 k-points) to 8.6 min (48 atoms, 240 k-points) on 16 vCPUs (AMD EPYC), summing to 20 h.", "Our DFT code, r²SCAN+U single point, 4 runs (48 atoms, 240 k-points, spin-polarised): 3.3 to 3.8 min each on 32 vCPUs (AMD EPYC), summing to 14 min.", "phonopy, phonon spectrum and thermal properties from given force constants (12 atoms): 2 s on 4 vCPUs (AMD EPYC).", "phonopy, phonon density of states from given force constants (12 atoms): 2 s on 4 vCPUs (AMD EPYC).", "Together these used 329 vCPU-hours."]}}